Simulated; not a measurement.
{"formula": "YCrO4F", "space_group": "C2/m", "property": "surface energy and band edges", "of": {"face": "(0 0 1)", "termination": "O, with Cr at 1.57 Å beneath it as cut"}, "method": {"name": "r²SCAN on a slab, with HSE06 for the band edges that are marked so", "program": "dft", "known_error": "In our tests on ten faces, ionisation energies were on average 0.4 eV off in HSE06 and 0.8 in r²SCAN, and up to 1.1 and 1.7 too low (MgO), and seven faces' affinities 0.3 and 0.4 eV off on average, and up to 0.9 and 1.2; the surface energy is untested."}, "notes": ["The cut isn't flat, but goes round some atoms.", "The cut breaks 6.1 Y–O (2.36 Å) bonds per nm², for the two new faces together.", "The slab is bare and stoichiometric. A learned potential (PET-OMat) chose its cut and starting positions, from which r²SCAN relaxed it, with its middle held. A reconstruction may have been missed.", "The remaining notes are on the crystal's structure and ground state.", "In a chromate or an alkali metal's vanadate, the gap in r²SCAN can be too wide, as four were by 15 to 23% in our tests."], "caution": "Some of these results are doubtful; see the notes after them.", "values": {"surface_energy_J_per_m2": 0.3, "ionisation_energy_eV": 8.69, "electron_affinity_eV": 6.02, "ionisation_energy_hse06_eV": 9.44, "electron_affinity_hse06_eV": 5.65, "gap_at_face_eV": 2.66, "tensile_surface_stress_averaged_over_directions_N_per_m": 1.0, "outer_atoms_move_out_from_slab_middle_A": {"O": -0.05}}, "structure": {"cell": {"a": 9.204, "b": 7.156, "c": 6.625, "beta": 106.63}, "sites": [["Y", "4i", 0.2046, 0, 0.1053], ["Cr", "4i", 0.3499, 0, 0.7225], ["O", "4i", 0.2594, 0, 0.476], ["O", "4i", 0.4697, 0, 0.2462], ["O", "8j", 0.1983, 0.3185, 0.153], ["F", "4i", 0.0143, 0, 0.8197]], "relaxed_in": "r²SCAN", "starting_structure": "a calculated one from the Alexandria database", "slab": {"atoms": 42, "thickness_A": 19.0, "surface_cell": {"a": 5.83, "b": 5.83, "gamma": 104.3}}}, "ground_state": {"method": "r²SCAN", "program": "dft", "energy_above_hull_meV_per_atom": 4, "magnetic_order": "none"}, "notes_on_the_results": {"notes": ["Those differ slightly, which adds to the error of any difference between the runs, and can by itself fail a check."]}, "run_times": {"this_property": ["The learned potential PET-OMat, first guess at the structure, which DFT may not use (14 atoms): 13 s on 4 vCPUs (Intel Xeon).", "The learned potential PET-OMat, screening and relaxations of candidate slabs, 3 runs (at most 128 atoms): from 71 s (1 face) to 8.7 min (13 faces) on 16 vCPUs (AMD EPYC), summing to 12 min.", "r²SCAN relaxation in a fixed cell, 2 runs (9 k-points, cell with vacuum): 17 s (28 atoms, 5 steps) and 91 s (42 atoms, 6 steps) on 4 vCPUs.", "r²SCAN single point, 4 runs: from 6 s (14 atoms, 4×4×4 k-mesh) to 38 s (42 atoms, 16 k-points, cell with vacuum) on 4 vCPUs, summing to 73 s.", "r²SCAN single point with band energies, 4 runs (cell with vacuum): from 18 s (42 atoms, 16 k-points, bands at 24 k-points) to 35 s (70 atoms, 12 k-points, bands at 16 k-points) on 16 vCPUs (AMD EPYC), summing to 1.8 min.", "HSE06 single point with band energies (14 atoms, 48 k-points, bands at 4 k-points): 9 s on 16 vCPUs (AMD EPYC).", "r²SCAN single point with band energies, 2 runs (14 atoms, bands at 1 k-point): 5 s (48 k-points) and 6 s (45 k-points) on 4 vCPUs.", "HSE06 single point (28 atoms, 9 k-points, cell with vacuum): 4.1 min on 16 vCPUs (AMD EPYC).", "r²SCAN relaxation in a fixed cell, 6 runs (9 k-points, cell with vacuum): from 19 s (28 atoms, 6 steps) to 34 s (42 atoms, 6 steps) on 16 vCPUs, summing to 2.3 min.", "r²SCAN single point, 6 runs (cell with vacuum): from 14 s (42 atoms, 16 k-points) to 29 s (70 atoms, 12 k-points) on 16 vCPUs, summing to 1.9 min.", "r²SCAN single point, 5 runs: from 13 s (14 atoms, 72 k-points) to 35 s (42 atoms, 4 k-points, cell with vacuum) on 4 vCPUs (Intel Xeon), summing to 1.8 min.", "HSE06 single point, 3 runs (cell with vacuum): from 20 s to 28 s (both of those: 28 atoms, 6 k-points) on 16 vCPUs (AMD EPYC), summing to 68 s.", "Together these used 6.6 vCPU-hours.", "These runs were for 4 cuts of its faces together."]}}